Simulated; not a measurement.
{"formula": "AuIrS2", "space_group": "R-3m", "property": "infrared spectrum", "method": {"name": "r²SCAN, from the harmonic vibrations at Γ and the Born charges", "program": "dft", "known_error": "In our tests of r²SCAN on 200 measured infrared and Raman lines of 41 crystals, half of the frequencies were within 1.6% and nine in ten within 7%, soft ones worst, but no intensity was compared with a measurement."}, "notes": ["By symmetry, the optical modes are A1g + Eg, seen in Raman spectra alone; and 2A2u + 2Eu, seen in infrared spectra alone.", "Only a few kinds of bond are examined in naming a mode's motion, so it may also stretch others.", "The lines are at their harmonic, transverse frequencies. Stability away from Γ wasn't calculated. Intensities are areas, averaged over directions and for a mole of the formula as it's written. A relative one has the largest as 100, and is null where symmetry forbids the line. Brackets give the direction of the field that is absorbed. Only the main shares of the kinetic energy are given.", "The values leave out spin–orbit coupling.", "The remaining notes are on the crystal's structure and ground state.", "The gap in r²SCAN is typically 20 to 30% too narrow, by our tests."], "values": {"infrared_active_lines": 4, "strongest_line_cm-1": 409, "its_intensity_km_per_mol": 16.3, "total_intensity_km_per_mol": 31.2, "highest_polar_longitudinal_frequency_cm-1": 410, "lines": [{"frequency_cm-1": 80, "symmetry": "Eu (⊥ c)", "relative_intensity": 32, "raman_active": false, "kinetic_energy": "Au 56%, Ir 38%"}, {"frequency_cm-1": 153, "symmetry": "A2u (∥ c)", "relative_intensity": 60, "raman_active": false, "kinetic_energy": "Ir 51%, Au 49%"}, {"frequency_cm-1": 327, "symmetry": "Eg", "relative_intensity": null, "raman_active": true, "kinetic_energy": "S 100%", "motion": "stretches Ir–S"}, {"frequency_cm-1": 378, "symmetry": "Eu (⊥ c)", "relative_intensity": 0, "raman_active": false, "kinetic_energy": "S 80%, Ir 19%", "motion": "stretches Ir–S"}, {"frequency_cm-1": 409, "symmetry": "A2u (∥ c)", "relative_intensity": 100, "raman_active": false, "kinetic_energy": "S 86%", "motion": "stretches Au–S and Ir–S"}, {"frequency_cm-1": 458, "symmetry": "A1g", "relative_intensity": null, "raman_active": true, "kinetic_energy": "S 100%", "motion": "stretches Au–S and Ir–S"}]}, "structure": {"cell": {"a": 3.582, "c": 20.759}, "sites": [["Au", "3a", 0, 0, 0], ["Ir", "3b", 0, 0, 0.5], ["S", "6c", 0, 0, 0.1109]], "relaxed_in": "r²SCAN", "starting_structure": "a calculated one from the Open Quantum Materials Database"}, "ground_state": {"method": "r²SCAN", "program": "dft", "energy_above_hull_meV_per_atom": 0, "magnetic_order": "none"}, "notes_on_the_results": {"notes": ["The Born charges, as means over directions and each element's atoms, are −0.20 for Au, −0.21 for Ir and 0.20 for S. A line's dipole needn't follow from the mean Born charges, since their principal values run from −0.54 to 0.50 for Au and from −1.46 to 0.42 for Ir."]}, "run_times": {"this_property": ["r²SCAN DFPT Γ-point phonons, permittivity and Born charges with their ground state (4 atoms, 242 k-points, further k-points of its own for the field's response): 30 s on 4 vCPUs (AMD EPYC)."]}}